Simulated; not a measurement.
{"formula": "Fe3RhAl4", "space_group": "P4/mmm", "property": "Bader charges", "method": {"name": "r²SCAN, with Bader's analysis of the density", "program": "our DFT code", "known_error": "In our tests on over 100 crystals, our DFT code's and VASP's mean charges of an element differed by 0.01 e in the median, and by about 0.3 e at most, in perchlorates, where our DFT code's match a calculation with all the electrons."}, "notes": ["Sites are numbered by element in the order of the structure's list, and are given only where an element's atoms differ by 0.05 e or more.", "A Bader charge is not an oxidation state: in a salt it's usually smaller, and in an alloy it also counts how the atoms share the space.", "Our own script averages the atoms' charges, and gives any maximum of the density on a bond between two like atoms of a non-metal or metalloid to those atoms.", "Electrons between the atoms, as in an electride, count as an atom's unless the density has a maximum there.", "The remaining notes are on the crystal's structure and ground state.", "r²SCAN can give a metal moments that are too large, or that the real one lacks, and can choose the wrong order."], "values": {"mean_charges_e": {"Fe": -1.38, "Rh": -2.28, "Al": 1.6}, "charges_of_unlike_sites_e": {"Al1": 1.39, "Al2": 1.82}, "mean_basin_volumes_Å3": {"Fe": 17.7, "Rh": 21.4, "Al": 7.0}}, "structure": {"cell": {"a": 2.822, "c": 12.861}, "sites": [["Fe", "1a", 0, 0, 0], ["Fe", "2g", 0, 0, 0.2524], ["Rh", "1b", 0, 0, 0.5], ["Al", "2h", 0.5, 0.5, 0.1263], ["Al", "2h", 0.5, 0.5, 0.3767]], "relaxed_in": "r²SCAN", "starting_structure": "a calculated one from the Alexandria database"}, "ground_state": {"method": "r²SCAN", "program": "our DFT code", "energy_above_hull_meV_per_atom": null, "magnetic_order": "antiferromagnetic"}, "notes_on_the_results": {"notes": ["The remaining notes are on the crystal's structure and ground state.", "The search for the ground state also went on from the structure and moments of another calculation of this crystal, which had ended lower than its usual starts, and whose times aren't counted here. That calculation began from its own structure, in space group P4/mmm, which may have been a measured one."]}, "run_times": {"this_property": ["Our DFT code, r²SCAN single point with Bader charges (16 atoms, 486 k-points, spin-polarised): 94 s on 4 vCPUs (Intel Xeon)."]}}